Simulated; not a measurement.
{"formula": "SrP2TeO8", "space_group": "P2_1/c", "property": "spin–orbit splittings at the band edges", "method": {"name": "r²SCAN with spin–orbit coupling", "program": "dft", "known_error": "In our tests on 11 semiconductors with no atom heavier than tellurium, r²SCAN's split-off energies were typically 5% under the measured ones (in Carrier and Wei, arXiv:cond-mat/0403409), while its gaps are usually too narrow, and its spin splittings have had only one test against measurement (Sakano et al., arXiv:1205.3005)."}, "notes": ["The bands, and so the gap, were made self-consistent with spin–orbit coupling, with no atom moved.", "The crystal has an inversion, which with time reversal keeps every level twofold, so no band's spins are split.", "Coordinates of k are in the reciprocal axes of the conventional cell.", "The remaining notes are on the crystal's structure and ground state.", "The gap in r²SCAN is typically 20 to 30% too narrow, by our tests.", "With spin–orbit coupling a gap in r²SCAN is usually too narrow, so it needn't be nearer the real one than the gap without."], "caution": "The crystal's structure or ground state is in some doubt; see the notes after the results.", "structure": {"cell": {"a": 10.566, "b": 7.234, "c": 8.355, "beta": 95.41}, "sites": [["Sr", "4e", 0.0906, 0.1614, 0.3151], ["P", "4e", 0.1493, 0.6643, 0.4636], ["P", "4e", 0.3499, 0.1163, 0.5677], ["Te", "4e", 0.3752, 0.677, 0.7524], ["O", "4e", 0.0657, 0.6661, 0.9436], ["O", "4e", 0.0932, 0.5032, 0.3681], ["O", "4e", 0.182, 0.6237, 0.6471], ["O", "4e", 0.2291, 0.2118, 0.5975], ["O", "4e", 0.2906, 0.7021, 0.4175], ["O", "4e", 0.3359, 0.0557, 0.387], ["O", "4e", 0.387, 0.5489, 0.1791], ["O", "4e", 0.4691, 0.2536, 0.0898]], "relaxed_in": "r²SCAN", "starting_structure": "a calculated one from the Open Quantum Materials Database"}, "values": {"r²SCAN_gap_without_the_coupling_eV": 4.81, "r²SCAN_gap_with_the_coupling_eV": 4.69, "valence_top_at": "zone-boundary point k = (0.5, 0, 0)", "conduction_bottom_at": "zone-boundary point k = (0.5, 0, 0)", "valence_spin_splitting_meV": 0, "valence_spin_splitting_coefficient_α_eV_Å": 0, "conduction_spin_splitting_meV": 0, "conduction_spin_splitting_coefficient_α_eV_Å": 0}, "ground_state": {"method": "r²SCAN", "program": "dft", "energy_above_hull_meV_per_atom": 0, "magnetic_order": "none"}, "notes_on_the_results": {"notes": ["Without the coupling, neither edge is a threefold level that lies clear of the other bands, so no split-off energy is given.", "The remaining notes are on the crystal's structure and ground state.", "The ground state's band edges weren't searched for again with spin–orbit coupling, so its gap with that may be too wide."]}, "run_times": {"this_property": ["r²SCAN+SOC single point with band energies (48 atoms, 18 k-points, with a search for the band edges over many further k-points): 44 s on 16 vCPUs (AMD EPYC)."]}}